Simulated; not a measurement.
{"material": "amorphous Ga₀.₆Zr₀.₄O₁.₂₄N₀.₃₁ on Si", "family": "amorphous insulators on silicon, germanium and other cubic channels", "design": {"channel": "Si", "host": "Ga", "guest": "Zr", "share": 0.4, "nitrogen": 0.2}, "what": "one cell of amorphous Ga₀.₆Zr₀.₄O₁.₂₄N₀.₃₁", "formula": "Ga27Zr18N13O57", "method": "Quenched from the melt with the learned potential PET-MAD, which also gave the vibrations, and relaxed with its cell in r²SCAN (our DFT code). The gap with vibrations is from one snapshot, so its difference from the gap at rest is noisy. A gap is at Γ. It passes over one filled level for every 20 anions, and up to as many empty ones that are spread over fewer than ten atoms. The optical permittivity is from r²SCAN in VASP.", "check_against_measurements": {"summary": "This method failed its check, against internal photoemission from one group on 12 channels and photoemission from seven groups on silicon. Between channels, a change in the insulator's conduction edge over the channel's valence edge was 0.68 eV off (root mean square), where 0.5 was allowed and predicting no change gives 0.70. A change of insulator was 0.69 eV off for electrons, against 0.64, and 0.87 for holes, against 0.92. Without silica, both were about twice as far off as predicting no change. Against internal photoemission, the conduction edges of insulators other than silica lay 0.5 eV too low on silicon, on average, and 0.5 eV too high on germanium. Barriers for holes were 0.7 eV too high on average, and Al₂O₃'s and HfO₂'s on silicon 0.9 to 2.3 eV too high. Nine of the alloy channels weren't compared, SiGe among them. The channel's gap, which the barrier for electrons subtracts, is unchecked, as are the density, the permittivity and the bonds.", "properties": {}}, "caveats": ["By our own rule, a cell is partly crystallised if its cations' strongest Bragg peak is over half a perfect crystal's. Glassy ones have 0.15 to 0.4 of it, and some lie between.", "The hybrid's gaps of these glasses can miss those of real films by about 2 eV either way. Silica's is 9.9 eV against a measured 8.9 (Afanas'ev and Stesmans, 2000)."], "quench_ps": 14.4, "partly_crystallised": false, "density_g_cm3": 4.776, "optical_permittivity_zz": 4.027, "gap_ev": {"r2scan": 3.041, "hse06": 3.968, "dielectric_dependent_pbe0": 4.692, "dielectric_dependent_pbe0_with_vibrations": 4.465}, "cations": {"Ga": {"anions_around": 4.0, "median_bond_angstrom": 1.895}, "Zr": {"anions_around": 6.167, "median_bond_angstrom": 2.127}}, "largest_force_left_ev_angstrom": 0.05, "structure_from_learned_potential": {"lattice_angstrom": [[11.738, 0.0, 0.0], [0.0, 11.738, 0.0], [0.0, 0.0, 11.738]], "sites_fractional": [["Zr", 0.2178, 0.6747, 0.1719], ["Ga", 0.488, 0.7144, 0.2496], ["Ga", 0.8643, 0.3898, 0.7493], ["Ga", 0.1922, 0.9414, 0.3316], ["Ga", 0.7313, 0.1864, 0.8879], ["O", 0.902, 0.9742, 0.1256], ["O", 0.8859, 0.5784, 0.3458], ["N", 0.4857, 0.8632, 0.2921], ["Ga", 0.9395, 0.6357, 0.6765], ["O", 0.1438, 0.802, 0.276], ["O", 0.2008, 0.6333, 0.9257], ["O", 0.2976, 0.2149, 0.4801], ["Ga", 0.6713, 0.8682, 0.6343], ["O", 0.9056, 0.6959, 0.8233], ["O", 0.2943, 0.0477, 0.2633], ["O", 0.2574, 0.5067, 0.1067], ["O", 0.3324, 0.6615, 0.2901], ["O", 0.6872, 0.3133, 0.3129], ["O", 0.0477, 0.8697, 0.4843], ["Ga", 0.3796, 0.613, 0.4369], ["O", 0.0412, 0.4957, 0.4846], ["Zr", 0.1913, 0.8415, 0.5776], ["Ga", 0.2487, 0.3602, 0.154], ["Ga", 0.8272, 0.5611, 0.2004], ["O", 0.0713, 0.8337, 0.7357], ["O", 0.0917, 0.5801, 0.2682], ["Zr", 0.6662, 0.3151, 0.4956], ["N", 0.1222, 0.318, 0.2273], ["O", 0.3422, 0.2431, 0.1161], ["Ga", 0.0583, 0.1691, 0.2166], ["O", 0.703, 0.5763, 0.9054], ["Zr", 0.0232, 0.7036, 0.3773], ["Ga", 0.8953, 0.8732, 0.5312], ["O", 0.6744, 0.5785, 0.1939], ["O", 0.8804, 0.4105, 0.1922], ["N", 0.8963, 0.706, 0.5332], ["N", 0.8109, 0.525, 0.6729], ["Zr", 0.7676, 0.2675, 0.1676], ["O", 0.168, 0.6951, 0.4911], ["Zr", 0.5828, 0.5405, 0.0338], ["O", 0.5498, 0.3101, 0.6268], ["Ga", 0.6819, 0.5988, 0.7421], ["O", 0.53, 0.5348, 0.723], ["Ga", 0.265, 0.2632, 0.8277], ["Ga", 0.1697, 0.5535, 0.5672], ["N", 0.0216, 0.3413, 0.7092], ["O", 0.5852, 0.9079, 0.0734], ["O", 0.9769, 0.1054, 0.596], ["N", 0.5958, 0.9302, 0.5162], ["Zr", 0.5828, 0.4549, 0.2925], ["Ga", 0.3522, 0.0899, 0.4135], ["O", 0.6949, 0.0367, 0.8867], ["O", 0.4052, 0.2451, 0.8943], ["O", 0.6919, 0.4855, 0.4547], ["O", 0.9345, 0.4609, 0.8853], ["O", 0.7198, 0.1538, 0.4708], ["Ga", 0.9154, 0.8017, 0.0899], ["Zr", 0.9133, 0.8717, 0.8303], ["O", 0.8261, 0.9005, 0.6755], ["O", 0.5028, 0.3653, 0.4186], ["O", 0.2793, 0.7545, 0.7033], ["O", 0.9638, 0.0347, 0.872], ["O", 0.666, 0.385, 0.0792], ["N", 0.2953, 0.9428, 0.4704], ["N", 0.8414, 0.9757, 0.4206], ["Zr", 0.0161, 0.4219, 0.3095], ["O", 0.922, 0.7946, 0.2527], ["O", 0.4201, 0.736, 0.5328], ["Ga", 0.2738, 0.0937, 0.108], ["Ga", 0.2975, 0.5121, 0.9518], ["Ga", 0.8051, 0.5774, 0.4948], ["N", 0.0932, 0.584, 0.7092], ["O", 0.8398, 0.3157, 0.5413], ["O", 0.5892, 0.1643, 0.1089], ["O", 0.4986, 0.6841, 0.0937], ["O", 0.1976, 0.394, 0.8961], ["O", 0.2896, 0.7936, 0.0819], ["Ga", 0.0306, 0.0023, 0.0179], ["Zr", 0.3832, 0.3422, 0.5392], ["Ga", 0.081, 0.4555, 0.8093], ["Zr", 0.4366, 0.8375, 0.013], ["O", 0.0318, 0.8448, 0.9871], ["N", 0.623, 0.7397, 0.7016], ["O", 0.8039, 0.1693, 0.0317], ["Zr", 0.0041, 0.1603, 0.7495], ["O", 0.9004, 0.1842, 0.2638], ["N", 0.4525, 0.4729, 0.9365], ["O", 0.4765, 0.426, 0.1634], ["O", 0.5005, 0.0941, 0.3648], ["O", 0.5202, 0.6043, 0.3601], ["O", 0.4426, 0.7744, 0.8599], ["O", 0.0605, 0.0354, 0.3157], ["Ga", 0.9963, 0.3605, 0.5562], ["Ga", 0.4604, 0.8714, 0.4514], ["Ga", 0.9199, 0.9551, 0.2837], ["Zr", 0.7293, 0.9962, 0.0478], ["N", 0.1209, 0.11, 0.0792], ["O", 0.8086, 0.8506, 0.9737], ["O", 0.6167, 0.2926, 0.8823], ["O", 0.1669, 0.1552, 0.7876], ["N", 0.3091, 0.4997, 0.5193], ["O", 0.3937, 0.0075, 0.0595], ["O", 0.8366, 0.2398, 0.7874], ["Ga", 0.8597, 0.5899, 0.9311], ["Ga", 0.6772, 0.012, 0.4048], ["O", 0.0216, 0.2818, 0.4251], ["O", 0.3385, 0.3437, 0.7103], ["Ga", 0.1591, 0.7099, 0.798], ["Zr", 0.5009, 0.2895, 0.0408], ["Zr", 0.4963, 0.3676, 0.7871], ["Zr", 0.5111, 0.0174, 0.2093], ["Zr", 0.8947, 0.1553, 0.4513], ["Zr", 0.4554, 0.6953, 0.7083], ["O", 0.89, 0.6408, 0.0767], ["O", 0.6878, 0.0205, 0.2414]]}, "structure_after_r2scan": {"lattice_angstrom": [[11.713, 0.015, -0.075], [0.015, 11.789, 0.087], [-0.075, 0.087, 11.63]], "sites_fractional": [["Zr", 0.211, 0.6796, 0.1598], ["Ga", 0.4818, 0.7162, 0.2456], ["Ga", 0.8641, 0.3887, 0.7496], ["Ga", 0.1921, 0.9393, 0.3273], ["Ga", 0.7289, 0.1876, 0.8882], ["O", 0.9029, 0.9738, 0.1252], ["O", 0.8842, 0.5755, 0.347], ["N", 0.485, 0.8637, 0.2892], ["Ga", 0.9408, 0.6348, 0.6769], ["O", 0.1389, 0.8027, 0.2706], ["O", 0.201, 0.6377, 0.9377], ["O", 0.2977, 0.2118, 0.4785], ["Ga", 0.6732, 0.8679, 0.6348], ["O", 0.9066, 0.694, 0.824], ["O", 0.2925, 0.0477, 0.2604], ["O", 0.2568, 0.5085, 0.1115], ["O", 0.3267, 0.6659, 0.2829], ["O", 0.6875, 0.3149, 0.3136], ["O", 0.0507, 0.8666, 0.4875], ["Ga", 0.372, 0.6153, 0.4321], ["O", 0.0434, 0.4958, 0.4848], ["Zr", 0.1977, 0.8355, 0.5744], ["Ga", 0.2567, 0.3628, 0.1633], ["Ga", 0.8256, 0.5585, 0.2006], ["O", 0.073, 0.832, 0.7415], ["O", 0.0885, 0.5817, 0.2649], ["Zr", 0.6659, 0.3132, 0.4961], ["N", 0.1259, 0.317, 0.2283], ["O", 0.3427, 0.2437, 0.1176], ["Ga", 0.0597, 0.1697, 0.2165], ["O", 0.7047, 0.5752, 0.9048], ["Zr", 0.0226, 0.7009, 0.3766], ["Ga", 0.8976, 0.8703, 0.5313], ["O", 0.6733, 0.5796, 0.1938], ["O", 0.8809, 0.4095, 0.1913], ["N", 0.8971, 0.7044, 0.5314], ["N", 0.8127, 0.5246, 0.671], ["Zr", 0.7654, 0.2671, 0.1684], ["O", 0.1721, 0.6909, 0.4867], ["Zr", 0.583, 0.545, 0.0309], ["O", 0.5488, 0.3088, 0.6277], ["Ga", 0.6841, 0.5975, 0.7391], ["O", 0.5328, 0.5335, 0.7186], ["Ga", 0.2655, 0.2666, 0.8303], ["Ga", 0.1717, 0.5519, 0.5703], ["N", 0.021, 0.3416, 0.7112], ["O", 0.5855, 0.9106, 0.0715], ["O", 0.9785, 0.107, 0.5997], ["N", 0.5959, 0.9299, 0.5151], ["Zr", 0.5809, 0.4574, 0.2932], ["Ga", 0.3516, 0.0885, 0.4102], ["O", 0.6924, 0.0389, 0.8844], ["O", 0.4067, 0.2474, 0.8964], ["O", 0.6887, 0.4849, 0.4549], ["O", 0.9342, 0.4588, 0.8875], ["O", 0.7203, 0.1528, 0.4726], ["Ga", 0.9139, 0.7995, 0.0929], ["Zr", 0.9183, 0.8686, 0.8298], ["O", 0.8287, 0.8983, 0.6763], ["O", 0.5018, 0.3624, 0.4172], ["O", 0.2787, 0.7452, 0.7046], ["O", 0.964, 0.031, 0.8736], ["O", 0.6627, 0.3889, 0.0812], ["N", 0.2963, 0.9408, 0.4674], ["N", 0.8436, 0.9768, 0.4228], ["Zr", 0.0197, 0.4219, 0.3064], ["O", 0.9165, 0.7946, 0.2566], ["O", 0.4156, 0.7363, 0.5315], ["Ga", 0.2736, 0.097, 0.1042], ["Ga", 0.2981, 0.5132, 0.9568], ["Ga", 0.8043, 0.5752, 0.4944], ["N", 0.0947, 0.5832, 0.7126], ["O", 0.8397, 0.315, 0.5432], ["O", 0.5902, 0.1696, 0.1126], ["O", 0.4982, 0.6867, 0.0894], ["O", 0.2, 0.3968, 0.898], ["O", 0.2917, 0.8017, 0.0816], ["Ga", 0.032, 0.9989, 0.0215], ["Zr", 0.3824, 0.3396, 0.5364], ["Ga", 0.0794, 0.4535, 0.8119], ["Zr", 0.4368, 0.8418, 0.0081], ["O", 0.0345, 0.8409, 0.9953], ["N", 0.6245, 0.7387, 0.7003], ["O", 0.8017, 0.169, 0.033], ["Zr", 0.0041, 0.1603, 0.7546], ["O", 0.9009, 0.1834, 0.2635], ["N", 0.4523, 0.4771, 0.9346], ["O", 0.4704, 0.4251, 0.1659], ["O", 0.5001, 0.0948, 0.3619], ["O", 0.5142, 0.6039, 0.3577], ["O", 0.4441, 0.7767, 0.8557], ["O", 0.0608, 0.034, 0.3149], ["Ga", 0.9963, 0.3612, 0.5565], ["Ga", 0.4603, 0.8708, 0.449], ["Ga", 0.9189, 0.9559, 0.2847], ["Zr", 0.731, 0.9939, 0.0453], ["N", 0.1193, 0.1117, 0.0773], ["O", 0.8095, 0.849, 0.9729], ["O", 0.6176, 0.2966, 0.8829], ["O", 0.1665, 0.1584, 0.7959], ["N", 0.3092, 0.4983, 0.5172], ["O", 0.3946, 0.0128, 0.0556], ["O", 0.8374, 0.2397, 0.7904], ["Ga", 0.8614, 0.5878, 0.9325], ["Ga", 0.6788, 0.0126, 0.405], ["O", 0.0204, 0.2829, 0.4257], ["O", 0.3366, 0.3444, 0.7085], ["Ga", 0.1595, 0.7079, 0.8028], ["Zr", 0.4999, 0.2932, 0.0437], ["Zr", 0.4956, 0.369, 0.7855], ["Zr", 0.5112, 0.0188, 0.2065], ["Zr", 0.8956, 0.1557, 0.4534], ["Zr", 0.4573, 0.693, 0.7068], ["O", 0.8909, 0.6391, 0.0785], ["O", 0.6895, 0.0198, 0.2405]]}, "run_times": ["r²SCAN and HSE06 on the channel's crystal in our DFT code (8 atoms): 26 s on 16 vCPUs (Intel Xeon).", "melt, quench and vibrations of the glass with PET-MAD, 6 runs (115 atoms): 1,080 to 1,860 s each on 4 vCPUs (Intel Xeon).", "r²SCAN relaxation of the glass in our DFT code, 6 runs (115 atoms): 143 to 589 s each on 16 vCPUs (AMD EPYC, Intel Xeon).", "levels of the glass in our DFT code, once with HSE06 and twice with dielectric-dependent PBE0, 6 runs (115 atoms): 314 to 599 s each on 16 vCPUs (AMD EPYC, Intel Xeon).", "melt and quench of the insulator on the channel with PET-MAD, 10 runs (230 atoms): 1,176 to 1,352 s each on 16 vCPUs (AMD EPYC, Intel Xeon).", "r²SCAN relaxation of the stack in our DFT code, 10 runs (230 atoms): 109 to 415 s each on 16 vCPUs (AMD EPYC, Intel Xeon)."]}